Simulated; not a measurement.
{"formula": "Ga2SnGeS6", "space_group": "Fdd2", "property": "relaxed structure and ground state", "method": {"name": "vdW-DF3-opt2", "program": "VASP 6.6.1", "in_general": "The crystal is relaxed with density functional theory in VASP, a plane-wave PAW code, using vdW-DF3-opt2, a nonlocal van der Waals functional, with spin. DFT starts from a learned potential's guess (PET-MAD or PET-OMat) where that lies near the starting structure, and from the starting structure too where the guess goes far. A few collinear magnetic orders are tried wherever a moment survives, and the relaxation keeps the starting symmetry unless such an order lowers it. All this is at 0 K, for perfectly ordered crystals, without zero-point energy, spin–orbit coupling or a Hubbard U. VASP gives the energies, forces and stresses, and our own optimiser moves the atoms and the cell, with the stress corrected for the finite cutoff."}, "values": {"volume_Å3_per_atom": 23.61, "density_g_per_cm3": 3.68, "formation_energy_eV_per_atom": -0.53, "band_gap_eV": 1.19, "least_direct_gap_eV": 1.19, "magnetic_order": "none"}, "structure": {"cell": {"a": 7.212, "b": 45.097, "c": 11.615}, "sites": [["Ga", "16b", 0.0097, 0.1844, 0], ["Ga", "16b", 0.0249, 0.134, 0.2303], ["Sn", "16b", 0.039, 0.3261, 0.1053], ["Ge", "8a", 0, 0, 0.3159], ["Ge", "8a", 0, 0, 0.8021], ["S", "16b", -0.0047, 0.0402, 0.2047], ["S", "16b", 0.0175, 0.3703, 0.9245], ["S", "16b", -0.0053, 0.1437, 0.8904], ["S", "16b", 0.009, 0.255, 0.1811], ["S", "16b", 0.0191, 0.0395, 0.684], ["S", "16b", 0.0907, 0.182, 0.1889]], "relaxed_in": "vdW-DF3-opt2", "starting_structure": "a calculated one from the Materials Project", "before_relaxation": {"space_group": "Fdd2", "cell": {"a": 7.259, "b": 45.747, "c": 12.06}, "sites": [["Ga", "16b", 0.0099, 0.183, 0], ["Ga", "16b", 0.0344, 0.1339, 0.2278], ["Sn", "16b", 0.0325, 0.3236, 0.0823], ["Ge", "8a", 0, 0, 0.3041], ["Ge", "8a", 0, 0, 0.7956], ["S", "16b", 0.0023, 0.0402, 0.2004], ["S", "16b", 0.0024, 0.3684, 0.9187], ["S", "16b", 0.0046, 0.1435, 0.8942], ["S", "16b", 0.0065, 0.2548, 0.1655], ["S", "16b", 0.0135, 0.0392, 0.6837], ["S", "16b", 0.0911, 0.1813, 0.1804]]}}, "notes_on_the_results": {"notes": ["Relaxed Ga₂SnGeS₆: space group Fdd2, 40 atoms in the primitive cell, 23.61 Å³ per atom, 3.68 g/cm³", "Neighbours: Ga1 and Ga2 have 4 S at 2.23 to 2.34 Å [GaS₄ tetrahedron, angles 98 to 122°]. Sn has 6 S at 2.86 to 3.33 Å [1 more S at 3.45 Å]. Ge1 and Ge2 have 4 S at 2.23 to 2.31 Å [GeS₄ tetrahedron, angles 99 to 121°]. S1 and S5 have 1 Ge at 2.23 to 2.25 Å, 1 Ga at 2.29 to 2.34 Å (Ge–S–Ga 99 to 105°) and 1 Sn at 2.93 to 3.14 Å. S2 has 2 Ga at 2.28 and 2.29 Å (100° apart) and 2 Sn at 2.90 and 3.21 Å. S3 has 2 Ga at 2.23 and 2.27 Å (103° apart). S4 has 2 Ge at 2.31 Å (103° apart) and 1 Sn at 3.33 Å. S6 has 2 Ga at 2.27 Å (101° apart) and 1 Sn at 2.86 Å. The shortest Ga–Ge distance is 3.48 Å, Ga–Sn 3.51 Å, Ga–Ga 3.51 Å, Ge–Ge 3.61 Å and Sn–Ge 3.80 Å.", "DFT ends in this structure both from the starting structure and from a learned potential's guess.", "Formation energy: −0.530 eV per atom, from α-Ga (space group Cmce), white Sn (space group I4_1/amd; vdW-DF3-opt2 puts this form 13 meV per atom lower than grey Sn), Ge (space group Fd-3m) and orthorhombic S₈ (space group Fddd).", "Magnetism: no moments survive from a start with parallel spins.", "Band gap (vdW-DF3-opt2): 1.19 eV, direct, at Γ."]}, "run_times": {"this_calculation": ["The learned potential PET-MAD, first guess at the structure, which DFT may not use (40 atoms): 12 s on 4 vCPUs (Intel Xeon).", "VASP, vdW-DF3-opt2 single point, 3 runs (40 atoms): from 5.4 min (9 k-points, spin-polarised, light settings) to 7.9 min (25 k-points) on 32 vCPUs (AMD EPYC), summing to 19 min.", "The learned potential PET-OMat, finite-difference Hessian to precondition DFT's relaxation, 2 runs (40 atoms): 14 to 16 s each on 4 vCPUs (AMD EPYC).", "VASP, vdW-DF3-opt2 relaxation, 2 runs (40 atoms, 9 k-points): 10 min (4 steps) and 16 min (5 steps) on 32 vCPUs.", "VASP, vdW-DF3-opt2 single point with band energies (40 atoms, 15 k-points, bands at 51 k-points): 21 min on 32 vCPUs (AMD EPYC).", "Together these used 36 vCPU-hours."]}}